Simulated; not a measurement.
{"material": "amorphous Ge₃₃Te₄₀Se₂₇", "nominal_atomic_percent": {"Ge": 33.0, "Se": 27.0, "Te": 40.0}, "how_its_cells_were_made": "A learned potential (a NEP) cooled 6 melts of about 100 atoms (starting temperature 1200 K) at 0.7 K/ps, under 0.3 GPa, and another, PET-MAD, annealed them. VASP, in r²SCAN+rVV10 without spin, then relaxed each glass's atoms and volume at 0 K. The melts were cooled under a load, which was chosen to bring six trial glasses near their measured densities. So fast a quench leaves more disorder than a real glass has, and the composition may really crystallise or unmix.", "cell": "Number 5 of 6. One cell's values scatter about the glass's.", "atoms_in_the_cell": {"Ge": 33, "Se": 27, "Te": 40}, "structure": {"method": "A learned potential's quench, last relaxed in r²SCAN+rVV10 by our DFT code.", "cubic_cell_side_angstrom": 14.767, "positions_angstrom": {"Ge": [[9.89, 6.92, 0.7], [3.48, 3.71, 13.18], [1.07, 13.93, 0.7], [0.4, 13.89, 4.29], [0.9, 13.39, 7.89], [11.43, 3.94, 13.75], [8.08, 5.43, 9.25], [13.11, 14.62, 3.18], [4.52, 3.67, 9.45], [4.04, 6.61, 3.7], [11.86, 0.87, 11.78], [3.36, 10.67, 9.49], [7.87, 13.05, 5.36], [8.64, 6.51, 12.75], [12.74, 11.87, 5.82], [7.28, 2.02, 5.54], [13.4, 6.21, 10.87], [14.45, 9.87, 9.49], [4.33, 11.53, 1.16], [9.85, 10.51, 7.34], [5.83, 3.39, 3.81], [2.73, 4.21, 0.76], [11.36, 7.57, 8.24], [1.39, 8.57, 12.43], [5.92, 14.11, 7.99], [8.9, 13.37, 11.95], [3.95, 0.56, 9.04], [1.23, 8.09, 8.46], [7.34, 13.42, 0.57], [0.44, 5.27, 3.66], [6.26, 2.35, 0.35], [13.42, 6.58, 6.91], [10.15, 12.1, 2.77]], "Se": [[3.27, 2.45, 7.78], [9.73, 0.52, 10.79], [2.13, 14.37, 2.78], [10.93, 9.7, 9.31], [9.41, 12.86, 7.34], [8.3, 11.18, 3.94], [2.55, 5.1, 4.83], [5.33, 1.71, 10.66], [7.52, 1.09, 7.77], [0.35, 8.12, 6.2], [11.46, 9.87, 5.68], [5.74, 9.84, 0.31], [1.12, 0.3, 6.21], [5.87, 3.91, 13.33], [8.11, 0.24, 4.08], [5.61, 12.76, 6.06], [10.6, 7.79, 13.38], [9.61, 13.85, 1.23], [11.75, 1.6, 14.1], [1.47, 10.74, 11.06], [5.62, 13.26, 2.2], [7.63, 6.51, 0.15], [6.96, 0.44, 13.81], [11.36, 13.51, 4.52], [13.73, 8.48, 11.56], [11.25, 4.97, 1.13], [11.16, 6.16, 10.18]], "Te": [[0.21, 5.55, 8.85], [10.14, 8.21, 2.91], [7.97, 3.04, 2.15], [12.14, 1.23, 7.83], [6.47, 6.0, 4.35], [9.09, 6.85, 6.93], [9.32, 4.01, 12.26], [4.06, 9.08, 4.6], [7.32, 11.37, 13.73], [2.63, 10.08, 2.49], [2.21, 11.24, 7.19], [0.11, 11.32, 4.48], [14.59, 7.76, 3.1], [3.15, 5.23, 11.11], [3.84, 8.17, 8.77], [3.65, 6.62, 1.11], [13.2, 13.37, 11.79], [12.29, 2.22, 3.03], [1.72, 14.47, 10.15], [5.91, 4.98, 7.72], [0.33, 3.55, 1.67], [0.59, 1.17, 13.86], [5.01, 11.74, 11.23], [7.17, 12.33, 9.58], [7.18, 7.41, 10.86], [13.32, 13.17, 0.99], [11.01, 11.83, 12.36], [9.43, 3.57, 5.41], [2.72, 12.46, 14.05], [13.74, 7.64, 0.48], [13.19, 4.52, 5.21], [13.25, 2.36, 10.11], [3.99, 2.06, 1.58], [3.09, 1.16, 12.67], [7.63, 9.22, 7.14], [10.64, 3.61, 7.86], [13.11, 12.8, 8.26], [13.88, 4.55, 12.8], [11.7, 10.2, 1.79], [0.4, 9.95, 14.53]]}}, "density": {"method": "The volume that VASP's r²SCAN+rVV10 gave after the learned potential's quench.", "known_error": "It was about 4% under the measured density in 32 chalcogenide glasses and films.", "g_per_cm3": 4.97}, "thermal_conductivity": {"method": "Calculated by the harmonic theory of Allen and Feldman, in r²SCAN+rVV10 without spin, by our plane-wave PAW DFT code. That relaxed the cell's atoms again at its volume, to 0.003 eV/Å, and found its force constants by perturbation theory, at 300 eV and Γ. They were interpolated to 4×4×4 wavevectors, with the long-ranged forces of the Born charges. A mode's diffusivity sums its couplings to the others by the heat flux, and we gave that sum's delta function a Gaussian's standard deviation of 0.34 meV, which is four spacings of the lower half of the modes. The modes have Bose–Einstein statistics, and the structure is frozen at every temperature. Anharmonicity, the long free paths of sound waves, any electrons' heat and a film's interfaces are left out.", "known_error": "It usually reads low, and it failed its check on changes. For about 35 chalcogenide glasses and films at room temperature, it gave a median of about 0.75 of the measured value, and 0.6 to 1.15 for eight in ten. Most bulk selenides read about 0.7, as did Ge₂Sb₂Te₅, the best-measured film, while one laboratory's films and two Te-rich glasses mostly read high. It followed the changes among bulk Ge–Ga–Se glasses, but among like tellurides it did worse than assuming none. Other temperatures are unchecked, and many such glasses soften or crystallise below 600 K.", "at_300_k_w_per_m_k": 0.134, "along_x_y_and_z_at_300_k_w_per_m_k": [0.124, 0.135, 0.141], "by_temperature_w_per_m_k": {"100 K": 0.124, "150 K": 0.129, "200 K": 0.132, "250 K": 0.133, "300 K": 0.134, "400 K": 0.134, "500 K": 0.135, "600 K": 0.135}}, "dielectric_response": {"method": "Perturbation theory in r²SCAN+rVV10 by our DFT code, on one shifted k-point, with the ions' part from the harmonic modes at Γ. One soft mode can dominate that part in a cell.", "known_error": "These weren't checked against measurements, and defect levels in a quenched cell's gap can inflate them. In 99 chalcogenide cells the electronic constant was a median 6% above that of a method in VASP, and the static one 9%. In this cell, the program warned that the k-points may be too few for this response.", "electronic_dielectric_constant": 12.4, "static_dielectric_constant": 20.0, "mean_born_charges_e": {"Ge": 2.13, "Se": -1.65, "Te": -0.64}}, "run_times": ["r²SCAN+rVV10 relaxation, perturbation theory with a field and Allen–Feldman sums in our DFT code (100 atoms): 1,287 s on 16 vCPUs (AMD EPYC)."]}